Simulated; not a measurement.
{"formula": "GaNbO4", "space_group": "C2/m", "property": "dielectric response", "method": {"name": "r²SCAN perturbation theory, at 0 K", "program": "dft", "known_error": "In our tests against measurements, in r²SCAN, electronic permittivities under 5, in transition metals' compounds, were typically 10% off (4 crystals), and static ones under 20 were 4% off (85, mostly measured at room temperature)."}, "notes": ["The indices and the reflectance, at normal incidence, hold well below the gap and above the vibrations, and the polarisability is by Clausius and Mossotti's relation. A single permittivity is a mean over directions, and the single index and the reflectance follow from the mean electronic permittivity. The principal indices are listed lowest first, and the birefringence is their spread.", "Tensors have x along a and y in the plane of a and b, and a Born tensor is that of the atom at its site's listed position, with a row for each direction of the field. An element's sites are numbered in the structure's order.", "The listed frequencies are harmonic, at Γ and transverse, with each degenerate set given once. Stability away from Γ wasn't calculated.", "The remaining notes are on the crystal's structure and ground state.", "In a wide-gap oxide of Ti, V, Nb, Ta, Mo or W, the gap in r²SCAN is typically 0 to 15% below the measured edge of absorption, by our tests."], "structure": {"cell": {"a": 12.491, "b": 3.795, "c": 6.622, "beta": 107.9}, "sites": [["Ga", "4i", 0.1976, 0, 0.316], ["Nb", "4i", 0.1035, 0, 0.7323], ["O", "4i", 0.0543, 0, 0.3649], ["O", "4i", 0.1379, 0, 0.0162], ["O", "4i", 0.259, 0, 0.6454], ["O", "4i", 0.3622, 0, 0.2979]], "relaxed_in": "r²SCAN", "starting_structure": "a calculated one from the Materials Project"}, "values": {"static_permittivity": 15.1, "electronic_permittivity": 4.21, "ionic_permittivity": 10.9, "refractive_index": 2.05, "principal_refractive_indices": [1.985, 2.063, 2.107], "birefringence": 0.122, "reflectance_below_the_gap": 0.119, "electronic_polarisability_Å3_per_formula_unit": 9.22, "static_permittivity_tensor": [[13.9, 0, 1.4], [0, 18.9, 0], [1.4, 0, 12.6]], "electronic_permittivity_tensor": [[4.04, 0, 0.14], [0, 4.44, 0], [0.14, 0, 4.16]], "born_charges_e": [{"site": "Ga", "mean": 3.75, "tensor": [[3.99, 0, -0.38], [0, 3.23, 0], [0.07, 0, 4.02]]}, {"site": "Nb", "mean": 5.82, "tensor": [[4.92, 0, 0.9], [0, 7.08, 0], [0.41, 0, 5.46]]}, {"site": "O1", "mean": -2.35, "tensor": [[-3.72, 0, -0.82], [0, -1.08, 0], [-0.73, 0, -2.24]]}, {"site": "O2", "mean": -2.12, "tensor": [[-0.97, 0, -0.2], [0, -1.14, 0], [0.04, 0, -4.25]]}, {"site": "O3", "mean": -2.35, "tensor": [[-2.52, 0, 0.43], [0, -2.55, 0], [0.2, 0, -2.0]]}, {"site": "O4", "mean": -2.75, "tensor": [[-1.71, 0, 0.07], [0, -5.54, 0], [0.03, 0, -1.0]]}], "infrared_active_frequencies_cm-1": [160, 226, 239, 255, 271, 282, 299, 346, 371, 436, 484, 487, 645, 790, 919], "permittivity_that_each_adds": [0.27, 0.69, 1.61, 0.88, 1.7, 0.34, 0.42, 0.22, 1.4, 0.75, 0.13, 1.71, 0.24, 0.31, 0.22], "other_optical_frequencies_cm-1": [111, 142, 156, 178, 189, 241, 266, 274, 301, 345, 410, 434, 462, 490, 529, 693, 769, 910], "highest_polar_longitudinal_frequency_cm-1": 1018}, "ground_state": {"method": "r²SCAN", "program": "dft", "energy_above_hull_meV_per_atom": 0, "magnetic_order": "none"}, "notes_on_the_results": {"notes": ["Of the 10.9 that the ions add to the mean permittivity, 1.71 comes from the vibration at 487 cm⁻¹ (kinetic energy 91% O), 1.70 from that at 271 cm⁻¹ (86% O and 10% Nb) and 1.61 from that at 239 cm⁻¹ (61% O and 37% Ga). The lowest vibration that adds 0.1 or more is at 160 cm⁻¹ (53% Ga and 42% Nb), and adds 0.27. The polar vibrations' mean frequency, weighted by what each adds and taken over inverse squares, is 298 cm⁻¹.", "The lowest optical vibration's kinetic energy is 82% Nb and 10% O, and the highest one's 94% O.", "The structure's symmetry forbids piezoelectricity."]}, "run_times": {"this_property": ["r²SCAN DFPT Γ-point phonons, permittivity and Born charges with their ground state (12 atoms, 72 k-points, further k-points of its own for the field's response): 21 s on 16 vCPUs (AMD EPYC)."]}}